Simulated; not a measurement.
{"formula": "BaMoO4", "space_group": "I4_1/a", "property": "dielectric response", "method": {"name": "r²SCAN perturbation theory, at 0 K", "program": "dft", "known_error": "In our tests against measurements, in r²SCAN, electronic permittivities under 5, in transition metals' compounds, were typically 10% off (4 crystals), and static ones under 20 were 4% off (85, mostly measured at room temperature)."}, "notes": ["The indices and the reflectance, at normal incidence, hold well below the gap and above the vibrations, and the polarisability is by Clausius and Mossotti's relation. A single permittivity is a mean over directions, and the single index and the reflectance follow from the mean electronic permittivity. The principal indices are listed lowest first, and the birefringence is their spread.", "Tensors have x along a and y in the plane of a and b, and a Born tensor is that of the atom at its site's listed position, with a row for each direction of the field.", "The listed frequencies are harmonic, at Γ and transverse, with each degenerate set given once. Stability away from Γ wasn't calculated.", "The remaining notes are on the crystal's structure and ground state.", "In a wide-gap oxide of Ti, V, Nb, Ta, Mo or W, the gap in r²SCAN is typically 0 to 15% below the measured edge of absorption, by our tests."], "caution": "The crystal's structure or ground state is in some doubt; see the notes after the results.", "values": {"static_permittivity": 9.43, "electronic_permittivity": 3.38, "ionic_permittivity": 6.05, "refractive_index": 1.84, "principal_refractive_indices": [1.833, 1.839, 1.839], "birefringence": 0.007, "reflectance_below_the_gap": 0.087, "electronic_polarisability_Å3_per_formula_unit": 10.6, "static_permittivity_tensor": [[10.2, 0, 0], [0, 10.2, 0], [0, 0, 7.97]], "electronic_permittivity_tensor": [[3.38, 0, 0], [0, 3.38, 0], [0, 0, 3.36]], "born_charges_e": [{"site": "Ba", "mean": 3.04, "tensor": [[3.07, -0.1, 0], [0.1, 3.07, 0], [0, 0, 2.99]]}, {"site": "Mo", "mean": 4.05, "tensor": [[4.02, 0.14, 0], [-0.14, 4.02, 0], [0, 0, 4.12]]}, {"site": "O", "mean": -1.77, "tensor": [[-1.35, 0.74, -0.43], [0.76, -2.2, 0.95], [-0.39, 0.98, -1.78]]}], "infrared_active_frequencies_cm-1": [99, 126, 143, 282, 318, 371, 803, 814], "permittivity_that_each_adds": [2.62, 1.03, 1.12, 0.18, 0.22, 0.05, 0.27, 0.56], "other_optical_frequencies_cm-1": [77, 80, 110, 134, 149, 194, 202, 322, 324, 348, 359, 374, 799, 842, 906, 907], "highest_polar_longitudinal_frequency_cm-1": 912}, "measured": ["The measured highest Raman-active phonon that isn't an LO mode is 892 cm⁻¹, by Raman scattering, on a single crystal (Frank et al., Crystals, 2019).", "The measured static permittivity is 9.84, by dielectric measurement, on a dense polycrystal (Xiao et al., Journal of Materiomics, 2018).", "A measured frequency includes anharmonicity, which a harmonic one leaves out, and a mode that the measurement doesn't see can lie higher.", "A static permittivity can change greatly with temperature where a phonon is soft.", "Measured: static permittivity 9.3 (ceramic, microwave frequency).", "Measured: static permittivity 8.6 (polycrystal, microwave dielectric measurement)."], "structure": {"origin_choice": 2, "cell": {"a": 5.615, "c": 12.761}, "sites": [["Ba", "4a", 0, 0.25, 0.125], ["Mo", "4b", 0, 0.25, 0.625], ["O", "16f", 0.1209, 0.0177, 0.7025]], "relaxed_in": "r²SCAN", "starting_structure": "a measured one from the Crystallography Open Database"}, "ground_state": {"method": "r²SCAN", "program": "dft", "energy_above_hull_meV_per_atom": 0, "magnetic_order": "none"}, "notes_on_the_results": {"notes": ["Of the 6.05 that the ions add to the mean permittivity, 2.62 comes from the vibration at 99 cm⁻¹ (kinetic energy 65% O and 27% Ba), 1.12 from that at 143 cm⁻¹ (53% O, 27% Ba and 20% Mo) and 1.03 from that at 126 cm⁻¹ (53% Ba, 32% Mo and 15% O). The polar vibrations' mean frequency, weighted by what each adds and taken over inverse squares, is 124 cm⁻¹.", "The lowest optical vibration's kinetic energy is 53% Mo, 25% Ba and 22% O, and the highest one's 100% O.", "The structure's symmetry forbids piezoelectricity.", "The remaining notes are on the crystal's structure and ground state.", "Learned potentials relaxed some other structures of this formula and put them higher, and DFT didn't calculate them, so one may still be lower."]}, "run_times": {"this_property": ["r²SCAN DFPT Γ-point phonons, permittivity and Born charges with their ground state (12 atoms, 4×4×4 k-mesh): 2.4 min on 16 vCPUs (Intel Xeon)."]}}